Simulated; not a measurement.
{"formula": "NaAg2CuCl5", "space_group": "Cmc2_1", "property": "plasma frequency and Fermi velocity", "method": {"name": "r²SCAN+U+rVV10 (U = 3 eV on Cu)", "program": "The DFT code and BoltzTraP2 26.3.1", "known_error": "In our tests on 28 metals, its plasma frequencies missed the measured ones by 13% in the median and were mostly too high, most of all in the magnets Fe and FeSn, at 1.7 and 2.6 times the measured."}, "notes": ["BoltzTraP2 interpolated the bands from 261 irreducible k-points. The sums over the Fermi surface are at 300 K, without spin–orbit coupling. The plasma frequency is Drude's, unscreened. All electrons are taken to have one mean free path λ, which isn't calculated. Correlations that make electrons heavier are left out.", "These figures depend on the U, and this method can leave a real Mott insulator metallic.", "These are the figures of the magnetic order that is given, and can change much with that order.", "The remaining notes are on the crystal's structure and ground state.", "r²SCAN+U+rVV10 can choose the wrong magnetic order, or give one to a crystal that really has none."], "caution": "Some of these results are doubtful; see the notes after them.", "structure": {"cell": {"a": 3.815, "b": 19.948, "c": 11.034}, "sites": [["Na", "4a", 0, 0.1951, 0], ["Ag", "4a", 0, 0.1241, 0.3159], ["Ag", "4a", 0, 0.1749, 0.6508], ["Cu", "4a", 0, 0.446, 0.3821], ["Cl", "4a", 0, 0.0486, -0.0087], ["Cl", "4a", 0, 0.3058, 0.6715], ["Cl", "4a", 0, 0.3369, 0.9882], ["Cl", "4a", 0, 0.3359, 0.3239], ["Cl", "4a", 0, 0.4662, 0.7634]], "relaxed_in": "r²SCAN+U+rVV10 (U = 3 eV on Cu)", "starting_structure": "a calculated one from the Alexandria database"}, "values": {"plasma_frequency_eV": 0.52, "rms_fermi_velocity_1e5_m_per_s": 0.94, "resistivity_times_mean_free_path_1e-16_ohm_m2": 199, "lowest_plasma_frequency_eV": 0.1, "highest_plasma_frequency_eV": 0.86, "resistivity_times_mean_free_path_along_best_axis_1e-16_ohm_m2": 80.5, "resistivity_times_mean_free_path_along_worst_axis_1e-16_ohm_m2": null, "spin_polarisation_of_current_percent": -97}, "ground_state": {"method": "r²SCAN+U+rVV10", "program": "dft", "energy_above_hull_meV_per_atom": 97, "magnetic_order": "ferromagnetic", "kind_of_order_is_decided_in_this_method": false}, "notes_on_the_results": {"notes": ["The plasma frequency is 0.86 eV along a, 0.27 along c and 0.10 along b, with a root mean square of 0.52.", "The resistivity times λ is 80.5 × 10⁻¹⁶ Ω m² along a, 420 along c and 3800 along b, with a harmonic mean of 199. A product of over 999 isn't given as a value, since it is only rough, and the k-mesh's noise can make it far too low.", "The mean plasma frequency is 0.06 eV for the majority spin and 0.52 eV for the minority spin, which add in squares. In these sums the two spins have 0.00 and 0.27 states per eV and atom. With one relaxation time, the current's spin polarisation is 97%, in favour of the minority spin.", "A plasma frequency under 0.2 eV may be mostly the k-mesh's noise.", "In this method it has few carriers, whose number rests on a slight overlap of the bands, so these figures are only rough.", "The remaining notes are on the crystal's structure and ground state.", "The magnetic order is undecided, since the lowest states are too close to rank with confidence.", "The crystal comes out as a metal with its U, which suits insulators: a U favours moments, and an order of charges or orbitals that would open a gap can be missed."]}, "run_times": {"this_property": ["r²SCAN+U+rVV10 single point with band energies, 5 runs (18 atoms, 240 k-points, spin-polarised): from 1.7 min (bands at 45 k-points) to 3.5 min (bands at 320 k-points) on 16 vCPUs (Intel Xeon), summing to 14 min.", "BoltzTraP2, band interpolation and Boltzmann transport, 3 runs (18 atoms, 10 bands): from 2 s (45 irreducible k-points) to 3 s (261 irreducible k-points) on 4 vCPUs (Intel Xeon), summing to 8 s.", "Together these used 3.7 vCPU-hours."]}}